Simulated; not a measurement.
{"formula": "Nb3Au", "space_group": "Pm-3n", "property": "sound speeds, the Debye temperature, and rough estimates of the thermal conductivity", "method": {"name": "Christoffel's equation for sound, starting from the crystal as relaxed in r²SCAN", "program": "dft", "in_general": "The elastic constants, from strained cells in the ground state's own method, give the speeds and the Debye temperature. Cahill's model gives the conductivity of a glass, and Slack's formula a rough one for the crystal, with no scattering calculated and the anharmonicity guessed from Poisson's ratio. In our test on 51 measured crystals, with r²SCAN's elastic constants, Slack's was typically off by a factor of 2.6, either way. The ground state's own program gives the stresses. Our own scripts fit the elastic constants to them, and apply the published formulas."}, "structure": {"cell": {"a": 5.218}, "sites": [["Nb", "6c", 0.25, 0, 0.5], ["Au", "2a", 0, 0, 0]], "relaxed_in": "r²SCAN", "starting_structure": "a measured one from the Crystallography Open Database"}, "values": {"longitudinal_sound_speed_of_a_polycrystal_in_km/s": null, "shear_sound_speed_of_a_polycrystal_in_km/s": null, "Debye_mean_of_the_sound_speeds_in_km/s": null, "highest_sound_speed_in_any_direction_in_km/s": null, "lowest_sound_speed_in_any_direction_in_km/s": null, "acoustic_impedance_of_a_polycrystal_in_MRayl": null, "Debye_temperature_from_the_elastic_constants_in_K": null, "least_lattice_thermal_conductivity_at_300_K_by_Cahill's_model_in_W/(m_K)": null, "lattice_thermal_conductivity_at_300_K_by_Slack's_formula_in_W/(m_K)": null}, "notes_on_the_results": {"notes": ["Sound, from the elastic constants by the DFT code's r²SCAN: not settled. A strained cell lies 0.6 meV per atom higher than it would if its stress were linear in the strain, so the stresses give no reliable elastic constants. That can happen where a strain lets an open shell's orbitals or spins settle into another state, or where the crystal is near an instability."]}, "run_times": {"this_calculation": ["r²SCAN relaxation in a fixed cell for the elastic constants, 4 runs (8 atoms, 13×13×13 k-mesh, spin-polarised): from 17 s (1 step) to 6.1 min (4 steps) on 16 vCPUs, summing to 13 min."]}}